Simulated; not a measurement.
{"series": "A free film of a compound in the phase α (corundum, R-3c) with (11-20) faces, 4 layers of cations thick, at its crystal's own lattice, bare", "what_changes": "the compound", "about": "These values are gathered from the members' own records, and the series may have further members that aren't given here. A pair of members is compared in the methods that have both. The methods disagree on it if two put it in opposite orders, each by more than any stated margin, and it's otherwise too close to tell if one is within that margin. Signs are counted likewise. A percentage is null where the mean size is within the margin. Agreement between methods doesn't show that they're right.", "quantities": [{"quantity": "the mean surface energy of its two faces, in J/m²", "methods_and_checks": ["Single points, in VASP unless another code is named, on r²SCAN+rVV10 structures that the learned potential PET-MAD searched, at 0 K with static nuclei. One-shot HSE06 is HSE06's energy and levels on r²SCAN+rVV10's orbitals, without self-consistency. r²SCAN+rVV10's bare surface energies, as means over Wulff shapes, against 17 measured on oxides, nearly all by calorimetry on powders: 28% off on average (our mark is 25%), and 7 are too large in size; the changes between them are 79% off (mark 50%), and 37 of 49 go the right way. This missed our marks. The measurements disagree too: monoclinic ZrO2 has 3.45 J/m² by its heat of solution (Radha et al., 2009), and 1.93 by that of adsorbing water (Drazin and Castro, 2015). r²SCAN+rVV10's shifts of the outer atoms, against 18 from diffraction on TiO2, Al2O3, MgO and ZnO: 64% off on average (our mark is 40%), and 12 are too large in size; 16 of 18 have the right sign. This missed our marks. A search with twice the effort, from another seed, found a lower form, by over 0.02 J/m², in 0 of 40 bare films that keep their phase. The largest gain was 0.00 J/m², or 0% of their mean surface energy. The records give the forms so found, but a film with no such start may have missed as much."], "members": [{"member": "Al2O3", "r²SCAN+rVV10": 2.526, "r²SCAN": 2.286, "PBEsol": 2.152, "LDA": 2.4, "one-shot HSE06": 2.123}, {"member": "Ga2O3", "note": "It narrowly fails our marks itself, but is counted as keeping its phase, since it has a thicker film's faces.", "r²SCAN+rVV10": 1.875, "r²SCAN": 1.598, "PBEsol": 1.43, "LDA": 1.735, "one-shot HSE06": 1.392}], "agreement": {"margin": 0.02, "all methods": {"on_each_member's_sign": {"agree": 2, "disagree": 0}, "on_each_pair's_order": {"agree": 1, "disagree": 0}}, "r²SCAN against r²SCAN+rVV10": {"on_each_member's_sign": {"agree": 2, "disagree": 0}, "on_each_pair's_order": {"agree": 1, "disagree": 0}, "mean_difference": -0.258, "mean_absolute_difference_as_percent_of_the_mean_size": 11.7, "mean_absolute_difference_in_changes_between_members_as_percent_of_their_mean_size": 5.7}, "PBEsol against r²SCAN+rVV10": {"on_each_member's_sign": {"agree": 2, "disagree": 0}, "on_each_pair's_order": {"agree": 1, "disagree": 0}, "mean_difference": -0.409, "mean_absolute_difference_as_percent_of_the_mean_size": 18.6, "mean_absolute_difference_in_changes_between_members_as_percent_of_their_mean_size": 10.9}, "LDA against r²SCAN+rVV10": {"on_each_member's_sign": {"agree": 2, "disagree": 0}, "on_each_pair's_order": {"agree": 1, "disagree": 0}, "mean_difference": -0.133, "mean_absolute_difference_as_percent_of_the_mean_size": 6.0, "mean_absolute_difference_in_changes_between_members_as_percent_of_their_mean_size": 2.2}, "one-shot HSE06 against r²SCAN+rVV10": {"on_each_member's_sign": {"agree": 2, "disagree": 0}, "on_each_pair's_order": {"agree": 1, "disagree": 0}, "mean_difference": -0.443, "mean_absolute_difference_as_percent_of_the_mean_size": 20.1, "mean_absolute_difference_in_changes_between_members_as_percent_of_their_mean_size": 12.3}}}, {"quantity": "the film's energy over the compound's usual crystal, in meV per cation", "methods_and_checks": ["Single points, in VASP unless another code is named, on r²SCAN+rVV10 structures that the learned potential PET-MAD searched, at 0 K with static nuclei. One-shot HSE06 is HSE06's energy and levels on r²SCAN+rVV10's orbitals, without self-consistency. r²SCAN+rVV10's bare surface energies, as means over Wulff shapes, against 17 measured on oxides, nearly all by calorimetry on powders: 28% off on average (our mark is 25%), and 7 are too large in size; the changes between them are 79% off (mark 50%), and 37 of 49 go the right way. This missed our marks. The measurements disagree too: monoclinic ZrO2 has 3.45 J/m² by its heat of solution (Radha et al., 2009), and 1.93 by that of adsorbing water (Drazin and Castro, 2015). r²SCAN+rVV10's shifts of the outer atoms, against 18 from diffraction on TiO2, Al2O3, MgO and ZnO: 64% off on average (our mark is 40%), and 12 are too large in size; 16 of 18 have the right sign. This missed our marks. A search with twice the effort, from another seed, found a lower form, by over 0.02 J/m², in 0 of 40 bare films that keep their phase. The largest gain was 0.00 J/m², or 0% of their mean surface energy. The records give the forms so found, but a film with no such start may have missed as much."], "members": [{"member": "Al2O3", "r²SCAN+rVV10": 700.5, "r²SCAN": 634.0, "PBEsol": 596.9, "LDA": 665.6, "one-shot HSE06": 588.7}, {"member": "Ga2O3", "note": "It narrowly fails our marks itself, but is counted as keeping its phase, since it has a thicker film's faces.", "r²SCAN+rVV10": 565.0, "r²SCAN": 511.2, "PBEsol": 456.6, "LDA": 517.9, "one-shot HSE06": 493.0}], "agreement": {"margin": 3.0, "all methods": {"on_each_member's_sign": {"agree": 2, "disagree": 0}, "on_each_pair's_order": {"agree": 1, "disagree": 0}}, "r²SCAN against r²SCAN+rVV10": {"on_each_member's_sign": {"agree": 2, "disagree": 0}, "on_each_pair's_order": {"agree": 1, "disagree": 0}, "mean_difference": -60.2, "mean_absolute_difference_as_percent_of_the_mean_size": 9.5, "mean_absolute_difference_in_changes_between_members_as_percent_of_their_mean_size": 9.4}, "PBEsol against r²SCAN+rVV10": {"on_each_member's_sign": {"agree": 2, "disagree": 0}, "on_each_pair's_order": {"agree": 1, "disagree": 0}, "mean_difference": -106.0, "mean_absolute_difference_as_percent_of_the_mean_size": 16.8, "mean_absolute_difference_in_changes_between_members_as_percent_of_their_mean_size": 3.5}, "LDA against r²SCAN+rVV10": {"on_each_member's_sign": {"agree": 2, "disagree": 0}, "on_each_pair's_order": {"agree": 1, "disagree": 0}, "mean_difference": -41.0, "mean_absolute_difference_as_percent_of_the_mean_size": 6.5, "mean_absolute_difference_in_changes_between_members_as_percent_of_their_mean_size": 9.0}, "one-shot HSE06 against r²SCAN+rVV10": {"on_each_member's_sign": {"agree": 2, "disagree": 0}, "on_each_pair's_order": {"agree": 1, "disagree": 0}, "mean_difference": -91.9, "mean_absolute_difference_as_percent_of_the_mean_size": 14.5, "mean_absolute_difference_in_changes_between_members_as_percent_of_their_mean_size": 29.4}}}, {"quantity": "the film's gap, in eV", "methods_and_checks": ["Single points, in VASP unless another code is named, on r²SCAN+rVV10 structures that the learned potential PET-MAD searched, at 0 K with static nuclei. One-shot HSE06 is HSE06's energy and levels on r²SCAN+rVV10's orbitals, without self-consistency. The crystals' ionisation energies in HSE06, one-shot or self-consistent, against 9 from photoemission on oxides and GaN: 7% off on average (our mark is 10%), and 3 are too large in size; the changes between them are 71% off (mark 50%), and 24 of 27 go the right way. This missed our marks. A search with twice the effort, from another seed, found a lower form, by over 0.02 J/m², in 0 of 40 bare films that keep their phase. The largest gain was 0.00 J/m², or 0% of their mean surface energy. The records give the forms so found, but a film with no such start may have missed as much. One-shot gaps are wider than self-consistent ones by 10% in TiO2, 32% in CeO2, and within 5% of them in our other compounds that had both."], "members": [{"member": "Al2O3", "r²SCAN+rVV10": 3.96, "one-shot HSE06": 4.98}, {"member": "Ga2O3", "note": "It narrowly fails our marks itself, but is counted as keeping its phase, since it has a thicker film's faces.", "r²SCAN+rVV10": 2.45, "one-shot HSE06": 3.58}], "agreement": {"margin": 0.05, "one-shot HSE06 against r²SCAN+rVV10": {"on_each_member's_sign": {"agree": 2, "disagree": 0}, "on_each_pair's_order": {"agree": 1, "disagree": 0}, "mean_difference": 1.08, "mean_absolute_difference_as_percent_of_the_mean_size": 33.5, "mean_absolute_difference_in_changes_between_members_as_percent_of_their_mean_size": 7.3}}}, {"quantity": "the crystal's ionisation energy through the film's faces, as their mean, in eV", "methods_and_checks": ["Single points, in VASP unless another code is named, on r²SCAN+rVV10 structures that the learned potential PET-MAD searched, at 0 K with static nuclei. One-shot HSE06 is HSE06's energy and levels on r²SCAN+rVV10's orbitals, without self-consistency. The crystals' ionisation energies in HSE06, one-shot or self-consistent, against 9 from photoemission on oxides and GaN: 7% off on average (our mark is 10%), and 3 are too large in size; the changes between them are 71% off (mark 50%), and 24 of 27 go the right way. This missed our marks. A search with twice the effort, from another seed, found a lower form, by over 0.02 J/m², in 0 of 40 bare films that keep their phase. The largest gain was 0.00 J/m², or 0% of their mean surface energy. The records give the forms so found, but a film with no such start may have missed as much. One-shot gaps are wider than self-consistent ones by 10% in TiO2, 32% in CeO2, and within 5% of them in our other compounds that had both."], "members": [{"member": "Al2O3", "r²SCAN+rVV10": 8.89, "one-shot HSE06": 9.7}, {"member": "Ga2O3", "note": "It narrowly fails our marks itself, but is counted as keeping its phase, since it has a thicker film's faces.", "r²SCAN+rVV10": 8.35, "one-shot HSE06": 9.12}], "agreement": {"margin": 0.05, "one-shot HSE06 against r²SCAN+rVV10": {"on_each_member's_sign": {"agree": 2, "disagree": 0}, "on_each_pair's_order": {"agree": 1, "disagree": 0}, "mean_difference": 0.79, "mean_absolute_difference_as_percent_of_the_mean_size": 9.2, "mean_absolute_difference_in_changes_between_members_as_percent_of_their_mean_size": 7.4}}}, {"quantity": "the mean surface stress, in N/m", "methods_and_checks": ["Single points, in VASP unless another code is named, on r²SCAN+rVV10 structures that the learned potential PET-MAD searched, at 0 K with static nuclei. One-shot HSE06 is HSE06's energy and levels on r²SCAN+rVV10's orbitals, without self-consistency. It hasn't been checked against measurements. A search with twice the effort, from another seed, found a lower form, by over 0.02 J/m², in 0 of 40 bare films that keep their phase. The largest gain was 0.00 J/m², or 0% of their mean surface energy. The records give the forms so found, but a film with no such start may have missed as much."], "members": [{"member": "Al2O3", "r²SCAN+rVV10": 1.89}, {"member": "Ga2O3", "note": "It narrowly fails our marks itself, but is counted as keeping its phase, since it has a thicker film's faces.", "r²SCAN+rVV10": 2.58}]}]}